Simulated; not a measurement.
{"formula": "Rh6ZnIn5", "space_group": "Cmmm", "property": "plasma frequency and Fermi velocity", "method": {"name": "r²SCAN", "program": "The DFT code and BoltzTraP2 26.3.1", "known_error": "In our tests on 28 metals, its plasma frequencies missed the measured ones by 13% in the median and were mostly too high, most of all in the magnets Fe and FeSn, at 1.7 and 2.6 times the measured."}, "notes": ["BoltzTraP2 interpolated the bands from 1222 irreducible k-points. The sums over the Fermi surface are at 300 K, without spin–orbit coupling. The plasma frequency is Drude's, unscreened. All electrons are taken to have one mean free path λ, which isn't calculated. Correlations that make electrons heavier are left out."], "values": {"plasma_frequency_eV": 4.65, "rms_fermi_velocity_1e5_m_per_s": 8.06, "resistivity_times_mean_free_path_1e-16_ohm_m2": 20.5, "lowest_plasma_frequency_eV": 4.57, "highest_plasma_frequency_eV": 4.79, "resistivity_times_mean_free_path_along_best_axis_1e-16_ohm_m2": 18.7, "resistivity_times_mean_free_path_along_worst_axis_1e-16_ohm_m2": 22.5}, "structure": {"cell": {"a": 4.483, "b": 13.445, "c": 6.343}, "sites": [["Rh", "4k", 0, 0, 0.2459], ["Rh", "8n", 0, 0.3354, 0.2463], ["Zn", "2b", 0.5, 0, 0], ["In", "2c", 0.5, 0, 0.5], ["In", "4i", 0, 0.1644, 0], ["In", "4j", 0, 0.1673, 0.5]], "relaxed_in": "r²SCAN", "starting_structure": "a calculated one from the Alexandria database"}, "ground_state": {"method": "r²SCAN", "program": "dft", "energy_above_hull_meV_per_atom": 0, "magnetic_order": "none"}, "notes_on_the_results": {"notes": ["The plasma frequency is 4.79 eV along a, 4.60 along c and 4.57 along b, with a root mean square of 4.65. On their own k-mesh, these sums have 0.20 states per eV and atom at the Fermi level.", "The resistivity times λ is 18.7 × 10⁻¹⁶ Ω m² along a, 20.8 along c and 22.5 along b, with a harmonic mean of 20.5."]}, "run_times": {"this_property": ["r²SCAN single point with band energies, 8 runs (12 atoms, 216 k-points): from 9 s (bands at 83 k-points) to 31 s (bands at 611 k-points) on 16 vCPUs (AMD EPYC), summing to 2.6 min.", "BoltzTraP2, band interpolation and Boltzmann transport, 4 runs (12 atoms, 9 bands): from 12 s (478 irreducible k-points) to 19 s (1,222 irreducible k-points) on 4 vCPUs, summing to 63 s.", "Together these used 45 vCPU-minutes."]}}